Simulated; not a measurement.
{"series": "Rh through graphene with a single C vacancy, under biaxial tension", "what_changes": "the strain", "about": "These values are gathered from the members' own records, and the series may have further members that aren't given here. A pair of members is compared in the methods that have both. The methods disagree on it if two put it in opposite orders, each by more than any stated margin, and it's otherwise too close to tell if one is within that margin. Signs are counted likewise. A percentage is null where the mean size is within the margin. Agreement between methods doesn't show that they're right.", "quantities": [{"quantity": "the barrier for one neutral atom to pass through, from where it lands on the upper face (0 where it falls into the opening; a low one can hide a deep trap, as it leaves out the energy to get away), in eV", "methods_and_checks": ["Plane-wave PAW DFT in our DFT code, on a neutral, free-standing sheet. r²SCAN+rVV10 (in TaS₂ and NbS₂, rev-vdW-DF2) relaxed the minima and paths, which the learned potential PET-MAD-S 1.6 proposed, and the other functionals are single points at its structures. The barriers are unchecked, as we found no measured one for a metal's passage through a known opening. Against related measurements, mostly on supported sheets or bulk crystals, r²SCAN+rVV10 missed two of our marks. Taking a top under the free atom's energy plus 0.3 eV as passable, it gave 4 of 5 reported outcomes (3 of them inferred with DFT's help), but not the only one that was blocked, Au at bilayer silica. For K on graphene it gave a binding 46% (0.46 eV) stronger, and a height just over 7% lower, than those on graphite, against marks of 25% and 7%. It met our marks on 6 bond lengths in graphene's holes (1.2% off on average; 4 are EXAFS fits of N-doped carbon powders) and on adatoms' sites and magnetism (5 of 6 right, but not Co's site). The search can miss a lower path or minimum. A second one, with other random starts and twice the effort, moved 5 of 58 random cases' barriers by over 0.1 eV: one down by 0.4 eV (53%), and four up by 8 to 14%. Another learned potential led DFT to a barrier over 0.1 eV lower in 2 of 27 (by 4 to 5%), and to such a deeper minimum in 1 of 28 (by 7% of its binding). Cells about twice as large moved 10 barriers by 0.05 eV on average (1.5% of their mean, but 45% of the smallest), and their binding energies by up to 7%, though the cases that depend most on the k-mesh weren't among them. In 4 cases VASP, on the same structures, differed by up to 0.02 eV in the barrier (at most 8%) and up to 0.13 eV in the binding energy (29% of that one)."], "members": [{"member": "0%", "note": "In r²SCAN+rVV10 the opening holds the atom 6.7 eV more tightly than the perfect sheet does, so getting away costs more than passing.", "r²SCAN+rVV10": 3.77, "HSE06+rVV10": 4.0, "rev-vdW-DF2": 3.67, "RPBE": 3.86}, {"member": "2%", "note": "In r²SCAN+rVV10 the opening holds the atom 7.0 eV more tightly than the perfect sheet does, so getting away costs more than passing.", "r²SCAN+rVV10": 2.86, "HSE06+rVV10": 2.96, "rev-vdW-DF2": 2.88, "RPBE": 3.21}, {"member": "4%", "note": "In r²SCAN+rVV10 the opening holds the atom 7.1 eV more tightly than the perfect sheet does, so getting away costs more than passing.", "r²SCAN+rVV10": 2.01, "HSE06+rVV10": 2.12, "rev-vdW-DF2": 1.99, "RPBE": 2.24}, {"member": "6%", "note": "In r²SCAN+rVV10 the opening holds the atom 7.1 eV more tightly than the perfect sheet does, so getting away costs more than passing.", "r²SCAN+rVV10": 1.42, "HSE06+rVV10": 1.52, "rev-vdW-DF2": 1.39, "RPBE": 1.58}], "agreement": {"margin": 0.1, "all methods": {"on_each_member's_sign": {"agree": 4, "disagree": 0}, "on_each_pair's_order": {"agree": 6, "disagree": 0}}, "HSE06+rVV10 against r²SCAN+rVV10": {"on_each_member's_sign": {"agree": 4, "disagree": 0}, "on_each_pair's_order": {"agree": 6, "disagree": 0}, "mean_difference": 0.135, "mean_absolute_difference_as_percent_of_the_mean_size": 5.4, "mean_absolute_difference_in_changes_between_members_as_percent_of_their_mean_size": 5.1}, "rev-vdW-DF2 against r²SCAN+rVV10": {"on_each_member's_sign": {"agree": 4, "disagree": 0}, "on_each_pair's_order": {"agree": 6, "disagree": 0}, "mean_difference": -0.0325, "mean_absolute_difference_as_percent_of_the_mean_size": 1.7, "mean_absolute_difference_in_changes_between_members_as_percent_of_their_mean_size": 4.7}, "RPBE against r²SCAN+rVV10": {"on_each_member's_sign": {"agree": 4, "disagree": 0}, "on_each_pair's_order": {"agree": 6, "disagree": 0}, "mean_difference": 0.208, "mean_absolute_difference_as_percent_of_the_mean_size": 8.3, "mean_absolute_difference_in_changes_between_members_as_percent_of_their_mean_size": 10.8}}}, {"quantity": "the atom's binding energy in the deepest minimum that was found at the opening with the sheet's atoms in their places, from the free atom (positive where it binds), in eV", "methods_and_checks": ["Plane-wave PAW DFT in our DFT code, on a neutral, free-standing sheet. r²SCAN+rVV10 (in TaS₂ and NbS₂, rev-vdW-DF2) relaxed the minima and paths, which the learned potential PET-MAD-S 1.6 proposed, and the other functionals are single points at its structures. The barriers are unchecked, as we found no measured one for a metal's passage through a known opening. Against related measurements, mostly on supported sheets or bulk crystals, r²SCAN+rVV10 missed two of our marks. Taking a top under the free atom's energy plus 0.3 eV as passable, it gave 4 of 5 reported outcomes (3 of them inferred with DFT's help), but not the only one that was blocked, Au at bilayer silica. For K on graphene it gave a binding 46% (0.46 eV) stronger, and a height just over 7% lower, than those on graphite, against marks of 25% and 7%. It met our marks on 6 bond lengths in graphene's holes (1.2% off on average; 4 are EXAFS fits of N-doped carbon powders) and on adatoms' sites and magnetism (5 of 6 right, but not Co's site). The search can miss a lower path or minimum. A second one, with other random starts and twice the effort, moved 5 of 58 random cases' barriers by over 0.1 eV: one down by 0.4 eV (53%), and four up by 8 to 14%. Another learned potential led DFT to a barrier over 0.1 eV lower in 2 of 27 (by 4 to 5%), and to such a deeper minimum in 1 of 28 (by 7% of its binding). Cells about twice as large moved 10 barriers by 0.05 eV on average (1.5% of their mean, but 45% of the smallest), and their binding energies by up to 7%, though the cases that depend most on the k-mesh weren't among them. In 4 cases VASP, on the same structures, differed by up to 0.02 eV in the barrier (at most 8%) and up to 0.13 eV in the binding energy (29% of that one)."], "members": [{"member": "0%", "r²SCAN+rVV10": 8.13, "HSE06+rVV10": 7.94, "rev-vdW-DF2": 8.4, "RPBE": 7.42}, {"member": "2%", "r²SCAN+rVV10": 8.59, "HSE06+rVV10": 8.53, "rev-vdW-DF2": 8.96, "RPBE": 7.94}, {"member": "4%", "r²SCAN+rVV10": 8.91, "HSE06+rVV10": 8.83, "rev-vdW-DF2": 9.37, "RPBE": 8.32}, {"member": "6%", "r²SCAN+rVV10": 9.1, "HSE06+rVV10": 8.97, "rev-vdW-DF2": 9.66, "RPBE": 8.59}], "agreement": {"margin": 0.1, "all methods": {"on_each_member's_sign": {"agree": 4, "disagree": 0}, "on_each_pair's_order": {"agree": 6, "disagree": 0}}, "HSE06+rVV10 against r²SCAN+rVV10": {"on_each_member's_sign": {"agree": 4, "disagree": 0}, "on_each_pair's_order": {"agree": 6, "disagree": 0}, "mean_difference": -0.115, "mean_absolute_difference_as_percent_of_the_mean_size": 1.3, "mean_absolute_difference_in_changes_between_members_as_percent_of_their_mean_size": 13.6}, "rev-vdW-DF2 against r²SCAN+rVV10": {"on_each_member's_sign": {"agree": 4, "disagree": 0}, "on_each_pair's_order": {"agree": 6, "disagree": 0}, "mean_difference": 0.415, "mean_absolute_difference_as_percent_of_the_mean_size": 4.8, "mean_absolute_difference_in_changes_between_members_as_percent_of_their_mean_size": 29.7}, "RPBE against r²SCAN+rVV10": {"on_each_member's_sign": {"agree": 4, "disagree": 0}, "on_each_pair's_order": {"agree": 6, "disagree": 0}, "mean_difference": -0.615, "mean_absolute_difference_as_percent_of_the_mean_size": 7.1, "mean_absolute_difference_in_changes_between_members_as_percent_of_their_mean_size": 20.4}}}]}